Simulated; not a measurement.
{"material": "amorphous Ge₃₁Sb₁₆As₁₁Se₄₂", "nominal_atomic_percent": {"As": 11.0, "Ge": 31.0, "Sb": 16.0, "Se": 42.0}, "how_its_cells_were_made": "A learned potential (a NEP) cooled 6 melts of about 100 atoms (starting temperature 1200 K) at 0.7 K/ps, under 0.3 GPa, and another, PET-MAD, annealed them. VASP, in r²SCAN+rVV10 without spin, then relaxed each glass's atoms and volume at 0 K. The melts were cooled under a load, which was chosen to bring six trial glasses near their measured densities. So fast a quench leaves more disorder than a real glass has, and the composition may really crystallise or unmix.", "cell": "Number 1 of 6. One cell's values scatter about the glass's.", "atoms_in_the_cell": {"As": 11, "Ge": 30, "Sb": 15, "Se": 41}, "structure": {"method": "A learned potential's quench, last relaxed in r²SCAN+rVV10 by our DFT code.", "cubic_cell_side_angstrom": 13.988, "positions_angstrom": {"As": [[9.04, 6.3, 0.58], [0.22, 6.56, 3.52], [7.85, 0.42, 9.24], [10.2, 11.08, 9.18], [7.43, 3.18, 2.38], [0.52, 9.0, 3.28], [8.09, 10.41, 8.17], [9.47, 0.85, 7.42], [7.1, 9.02, 9.91], [12.38, 8.22, 0.44], [5.82, 4.56, 1.12]], "Ge": [[9.4, 13.01, 10.51], [4.93, 3.13, 12.39], [7.48, 7.96, 1.75], [4.86, 9.94, 9.62], [2.13, 11.02, 11.67], [11.69, 6.29, 7.43], [11.35, 3.31, 1.0], [9.5, 4.45, 2.11], [10.16, 12.54, 3.51], [6.88, 12.6, 7.8], [9.98, 5.62, 4.23], [3.8, 12.31, 5.86], [4.69, 13.53, 11.58], [11.99, 5.36, 9.93], [11.04, 6.58, 13.16], [8.65, 11.22, 0.28], [2.91, 9.14, 2.87], [3.41, 3.54, 2.49], [5.57, 6.51, 2.83], [13.18, 9.41, 12.39], [6.11, 7.48, 8.19], [1.93, 5.61, 1.91], [4.56, 4.14, 7.36], [10.61, 12.63, 7.3], [2.37, 2.45, 10.22], [3.87, 1.05, 5.34], [8.53, 4.38, 7.51], [13.35, 8.86, 9.94], [10.9, 1.91, 9.09], [10.96, 10.35, 0.46]], "Sb": [[7.92, 1.39, 0.41], [0.74, 9.22, 5.98], [2.18, 6.04, 12.02], [0.91, 6.32, 6.13], [11.26, 7.89, 3.64], [5.77, 10.65, 3.26], [13.02, 0.43, 2.25], [3.58, 5.52, 5.31], [7.15, 5.5, 12.96], [2.1, 3.09, 4.83], [0.49, 0.6, 9.71], [13.76, 0.85, 6.04], [2.87, 1.09, 1.51], [11.88, 8.79, 6.38], [7.77, 8.0, 6.08]], "Se": [[4.89, 0.71, 3.11], [7.61, 5.68, 4.83], [0.94, 13.73, 3.91], [6.28, 5.13, 8.86], [8.13, 12.68, 2.19], [1.15, 10.59, 9.59], [3.64, 7.39, 1.33], [7.95, 12.56, 12.37], [4.89, 1.04, 13.74], [4.27, 9.1, 4.84], [12.95, 12.58, 7.15], [10.57, 7.28, 10.98], [10.55, 1.19, 0.34], [4.65, 1.71, 10.22], [1.89, 0.32, 7.53], [11.86, 11.43, 12.53], [11.74, 4.31, 12.86], [11.93, 11.34, 2.47], [11.24, 0.5, 10.97], [1.75, 3.46, 12.31], [2.54, 4.23, 8.66], [9.25, 6.82, 7.96], [11.08, 0.68, 4.04], [1.18, 10.02, 13.56], [13.08, 2.67, 8.53], [4.33, 10.18, 11.9], [9.73, 3.89, 9.71], [7.02, 9.52, 13.95], [5.66, 2.2, 6.6], [3.56, 11.19, 1.9], [3.8, 8.15, 8.44], [0.51, 6.17, 0.02], [9.54, 11.43, 5.5], [8.97, 9.2, 3.15], [6.21, 12.37, 5.29], [2.22, 13.39, 11.92], [13.35, 3.06, 2.28], [4.58, 12.15, 8.59], [7.65, 3.02, 12.27], [11.24, 4.42, 5.88], [0.57, 6.67, 10.06]]}}, "density": {"method": "The volume that VASP's r²SCAN+rVV10 gave after the learned potential's quench.", "known_error": "It was about 4% under the measured density in 32 chalcogenide glasses and films.", "g_per_cm3": 4.89}, "thermal_conductivity": {"method": "Calculated by the harmonic theory of Allen and Feldman, in r²SCAN+rVV10 without spin, by our plane-wave PAW DFT code. That relaxed the cell's atoms again at its volume, to 0.003 eV/Å, and found its force constants by perturbation theory, at 300 eV and Γ. They were interpolated to 4×4×4 wavevectors, with the long-ranged forces of the Born charges. A mode's diffusivity sums its couplings to the others by the heat flux, and we gave that sum's delta function a Gaussian's standard deviation of 0.42 meV, which is four spacings of the lower half of the modes. The modes have Bose–Einstein statistics, and the structure is frozen at every temperature. Anharmonicity, the long free paths of sound waves, any electrons' heat and a film's interfaces are left out.", "known_error": "It usually reads low, and it failed its check on changes. For about 35 chalcogenide glasses and films at room temperature, it gave a median of about 0.75 of the measured value, and 0.6 to 1.15 for eight in ten. Most bulk selenides read about 0.7, as did Ge₂Sb₂Te₅, the best-measured film, while one laboratory's films and two Te-rich glasses mostly read high. It followed the changes among bulk Ge–Ga–Se glasses, but among like tellurides it did worse than assuming none. Other temperatures are unchecked, and many such glasses soften or crystallise below 600 K.", "at_300_k_w_per_m_k": 0.174, "along_x_y_and_z_at_300_k_w_per_m_k": [0.18, 0.168, 0.176], "by_temperature_w_per_m_k": {"100 K": 0.156, "150 K": 0.167, "200 K": 0.171, "250 K": 0.173, "300 K": 0.174, "400 K": 0.176, "500 K": 0.176, "600 K": 0.177}}, "dielectric_response": {"method": "Perturbation theory in r²SCAN+rVV10 by our DFT code, on one shifted k-point, with the ions' part from the harmonic modes at Γ. One soft mode can dominate that part in a cell.", "known_error": "These weren't checked against measurements, and defect levels in a quenched cell's gap can inflate them. In 99 chalcogenide cells the electronic constant was a median 6% above that of a method in VASP, and the static one 9%. In this cell, the program warned that the k-points may be too few for this response.", "electronic_dielectric_constant": 12.7, "static_dielectric_constant": 29.7, "mean_born_charges_e": {"As": -0.44, "Ge": 2.12, "Sb": 1.43, "Se": -1.96}}, "run_times": ["r²SCAN+rVV10 relaxation, perturbation theory with a field and Allen–Feldman sums in our DFT code (97 atoms): 995 s on 16 vCPUs (AMD EPYC)."]}